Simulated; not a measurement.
{"formula": "Y6ZnSe3S2", "space_group": "C2/m", "property": "optical response and colour of a metal", "method": {"name": "r²SCAN", "program": "dft", "known_error": "In our tests on 21 metals, its reflectance near 633 nm missed the measured one by 4 percentage points in the median, but by 19 to 28 in copper, TiN and AuAl₂, and in an earlier test by 38 in VN."}, "notes": ["The spectrum is that of independent particles, without local fields or spin–orbit coupling. The free electrons' damping isn't calculated, but taken as 0.1 eV. The transitions between bands are smeared by 0.1 eV, and their lifetimes, which would smooth peaks and dips, are left out.", "A reflectance is a flat surface's at normal incidence, and the colour is that of its mirror reflection in daylight. They and ε are means over polarisations. The film is free-standing and has that mean ε, and the sunlight is AM1.5G. The sphere is far smaller than the wavelength, and a value for a range is a mean over photon energy.", "The lowest plasmon is taken as the first energy at which ε₁ rises through zero with an ε₂ under 2, or under 5 if that zero is sharp. The strongest peak of energy loss can lie far higher. Over 8 eV ε₁ often grazes zero, so the plasmon can be many eV wide, and another zero could have counted. Its energy hasn't been tested against measurement."], "structure": {"cell": {"a": 6.975, "b": 12.052, "c": 7.043, "beta": 109.17}, "sites": [["Y", "4i", 0.2527, 0, 0.7654], ["Y", "8j", 0.2434, 0.1655, 0.2348], ["Zn", "2a", 0, 0, 0], ["Se", "2d", 0, 0.5, 0.5], ["Se", "4h", 0, 0.1688, 0.5], ["S", "4g", 0, 0.334, 0]], "relaxed_in": "r²SCAN", "starting_structure": "a calculated one from the Alexandria database"}, "values": {"unscreened_plasma_energy_of_free_electrons_eV": 3.29, "least_unscreened_plasma_energy_over_polarisations_eV": 3.04, "polarisation_of_plasmon_and_onset": "in the direction in which the crystal conducts best", "lowest_plasmon_eV": 16.79, "interband_onset_eV": null, "reflectance_percent": {"450 nm": 28, "550 nm": 37, "633 nm": 43, "650 nm": 44}, "permittivity_at_633_nm": {"ε1": -1.5, "ε2": 8.2}, "interband_ε2": {"0.5 eV": 25, "0.75 eV": 21, "1 eV": 22, "1.25 eV": 18, "1.5 eV": 13, "2 eV": 7.8, "3 eV": 4.7, "5 eV": 4.7}, "plasmonic_quality_−ε1/ε2_at_633_nm": 0.19, "colour_CIELAB": {"L*": 67, "a*": 2, "b*": 12, "C*": 13}, "sunlight_absorbed_by_an_opaque_piece_percent": 53, "daylight_through_a_10_nm_film_percent": 52, "width_of_hyperbolic_range_eV": 0.0, "absorption_of_a_small_sphere_in_water_um2_per_um3": {"400 to 700 nm": 30, "700 to 1350 nm": 10}, "mean_interband_ε2_from_800_to_2500_nm": 20}, "ground_state": {"method": "r²SCAN", "program": "dft", "energy_above_hull_meV_per_atom": 0, "magnetic_order": "none"}, "notes_on_the_results": {"notes": ["The free electrons' plasma energy is 3.29 eV (3.4 at 12° from a, 3.4 along b and 3.0 at 32° from c). The plasmon is given for light polarised in the direction in which the crystal conducts best. That polarisation's ε₁ first rises through zero at 0.87 eV, but with an ε₂ of 22 that is too damped to count as a plasmon. The lowest zero that is sharp, or has little loss, is the plasmon at 16.79 eV.", "For light polarised in the direction in which the crystal conducts best, the ε₂ of the transitions between bands is already over 1 at 0.3 eV, the lowest energy that is looked at, so no onset is given. A clear window, in which it stays under 1 just above the plasmon, is looked for only where the plasmon lies under 5 eV.", "At 633 nm, depending on the polarisation, the reflectance runs from 42 to 44%, a contrast of 3 points by the unrounded values.", "Between 0.5 and 5 eV, a small sphere of it in water absorbs with its most prominent peak at 3.06 eV, where its cross-section for each volume is 33 μm² per μm³ and ε is 1.2 + 4.4i for the polarisation that absorbs most. The sphere's plasmon needs ε₁ near −3.5 and a small ε₂.", "From 2.07 eV to 2.60 eV, ε₁ is negative for one polarisation and positive for another, and that is the widest of several such stretches. But to count as hyperbolic it has to be larger in size than ε₂ in both, and no such range is 0.05 eV wide. Within that stretch it comes nearest at 2.24 eV, where ε is −1.0 + 6.2i along b and 0.61 + 7.2i at 35° from c."]}, "run_times": {"this_property": ["r²SCAN single point with independent-particle optics (12 atoms, 240 k-points, 109 empty bands, k·p interpolation between the k-points): 32 min on 16 vCPUs (AMD EPYC)."]}}